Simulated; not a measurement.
{"formula": "CuP2", "space_group": "P2_1/c", "property": "relaxed structure and ground state", "method": {"name": "BLYP", "program": "dft", "in_general": "The crystal is relaxed with density functional theory in a plane-wave PAW code, using BLYP, a GGA functional, with spin. DFT starts from a learned potential's guess (PET-MAD or PET-OMat) where that lies near the starting structure, and from the starting structure too where the guess goes far. A few collinear magnetic orders are tried wherever a moment survives, and the relaxation keeps the starting symmetry unless such an order lowers it. All this is at 0 K, for perfectly ordered crystals, without zero-point energy, spin–orbit coupling, a Hubbard U or long-range dispersion forces."}, "structure": {"cell": {"a": 5.721, "b": 5.042, "c": 8.027, "beta": 108.76}, "sites": [["Cu", "4e", 0.1154, 0.111, 0.4015], ["P", "4e", 0.2549, 0.6838, 0.7313], ["P", "4e", 0.4066, 0.1156, 0.0845]], "relaxed_in": "BLYP", "starting_structure": "a measured one from the Crystallography Open Database", "before_relaxation": {"space_group": "P2_1/c", "cell": {"a": 5.802, "b": 4.807, "c": 7.525, "beta": 112.68}, "sites": [["Cu", "4e", 0.1435, 0.0395, 0.4158], ["P", "4e", 0.2493, 0.7212, 0.6989], ["P", "4e", 0.4066, 0.1147, 0.0805]]}}, "values": {"volume_Å3_per_atom": 18.27, "density_g_per_cm3": 3.8, "formation_energy_eV_per_atom": -0.109, "band_gap_eV": 0.39, "least_direct_gap_eV": 0.61, "magnetic_order": "none"}, "measured": ["Measured at an unlisted temperature: a = 5.802 Å, b = 4.807 Å, c = 7.525 Å and β = 112.68° (Acta Chemica Scandinavica 19, 229, 1965; COD 1541349). The relaxed volume is 13.2% larger. In the measured cell, the relaxed fractional coordinates put every atom within 0.38 Å of its measured place."], "notes_on_the_results": {"notes": ["Relaxed CuP₂: space group P2_1/c, 12 atoms in the primitive cell, 18.27 Å³ per atom, 3.80 g/cm³", "Neighbours: Cu has 3 P (2 at 2.29 and 1 at 2.33 Å) and 1 Cu at 2.61 Å [CuP₃, with angles of 114, 116 and 117°]. P1 has 2 P at 2.25 and 2.26 Å and 2 Cu at 2.29 and 2.33 Å. P2 has 3 P (1 at 2.25, 1 at 2.26 and 1 at 2.30 Å) and 1 Cu at 2.29 Å.", "Formation energy: −0.109 eV per atom, from fcc Cu (space group Fm-3m) and black P (space group Cmce; measured enthalpies start from red P or else from white P, which lies higher).", "Magnetism: no moments survive from a start with parallel spins.", "Band gap (BLYP): 0.39 eV, indirect, from Γ to a point near k = (0.42, 0, −0.17). The least direct gap is 0.61 eV, at a point near k = (0.04, 0, −0.08). Here k is in the reciprocal axes of the conventional cell."]}, "run_times": {"this_calculation": ["BLYP single point, 3 runs (12 atoms): from 7 s (48 k-points, spin-polarised) to 12 s (192 k-points) on 4 vCPUs (AMD EPYC), summing to 29 s.", "BLYP relaxation (12 atoms, 48 k-points, 10 steps): 15 s on 4 vCPUs (AMD EPYC).", "BLYP relaxation (12 atoms, 90 k-points, 2 steps): 6 s on 16 vCPUs (AMD EPYC).", "BLYP single point with band energies (12 atoms, 96 k-points, bands at 191 k-points): 10 s on 16 vCPUs (AMD EPYC).", "BLYP single point with band energies, 2 runs (12 atoms, 96 k-points): 7 s (bands at 10 k-points) and 8 s (bands at 21 k-points) on 4 vCPUs (AMD EPYC).", "Together these used 8.2 vCPU-minutes."]}}